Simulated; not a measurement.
{"material": "Zr₅Te₄ on diamond(001)", "family": "contacts to diamond", "design": {"semiconductor": "diamond", "face": "(001)", "contact": "Zr5Te4", "termination": null}, "name": "Zr₅Te₄ on diamond(001)", "semiconductor": "diamond", "semiconductor_face": "(001)", "contact": "Zr5Te4", "contact_structure": "relaxed from COD 8101423", "contact_space_group": "I4/m", "spin": "none, so any magnetic order is left out", "terminating_element": null, "segregated_element": null, "method": "Periodic cells of alternating semiconductor and contact, each with two interfaces and its own orientation of the contact, which takes the strain. The learned potential PET-MAD chose each cell's endings and arrangement. Our DFT code then relaxed all but the semiconductor's middle in r²SCAN (PAW, 480 eV). A barrier joins r²SCAN's Fermi level to the bulk's HSE06 band edges through the electrostatic potential in that middle, with spin–orbit coupling in the valence edge. It and the interface energy are means of the cell's two interfaces. The interface energy is against the bulk semiconductor and the strained contact, whose strain energy is the learned potential's, at the chemical potentials given, which are in the middle of any range that is left free, and against the pure element for any added atoms. That with no reservoir has each cell at the potentials that favour it least, of those that the two crystals allow. A relaxation has settled once its forces are under 0.12 eV/Å and the next step promises under 0.03 eV, or once they are under 0.35 eV/Å and two steps have gained under 0.03 eV.", "check_against_measurements": {"summary": "This method failed its comparison with measurements on such contacts. Against published hole barriers of 38 contacts on bare or terminated diamond, it was 0.62 eV off (root mean square), and 0.31 eV too high on average. The difference between two contacts or terminations was 0.66 eV off, which ties with the 0.67 eV of predicting none. Compounds and interface energies are unchecked. That comparison came before terminated faces were made to keep their order, and a rerun of most of those cases was no better. The calculated gap is 5.30 eV, against a measured 5.47 (as quoted by Baumann and Nemanich, Journal of Applied Physics 83, 2072, 1998). So these values are this method's, and aren't known to be a real contact's.", "properties": {}}, "notes": ["with one cell, the barrier is that of the arrangement found, and another search could give a different one", "every interface is clean and at 0 K; the search lets the outer 3 to 4 Å of each crystal mix, which for a reactive metal can take up most or all of the contact, as that may be only 11 Å thick", "the search is short and can miss the lowest arrangement, and the barriers have no image lowering or band bending", "the k-mesh is shifted to leave out the zone's centre, so states at a band's very edge aren't sampled; a negative barrier means that the Fermi level lies in the band, and its size is rough", "VASP supplied the band edges' small steps from the k-mesh to the true extrema, and the spin–orbit shift"], "electron_barrier_eV": 3.9, "hole_barrier_eV": 1.39, "hse06_band_gap_eV": 5.3, "interface_energy_J_per_m2": 2.79, "interface_energy_with_no_reservoir_J_per_m2": 3.53, "values_are": "means over the cells", "cells_without_a_result": 0, "barrier_standard_error_eV": 0.14, "barrier_standard_error_is": "from the 0.14 eV by which such a contact's cells usually scatter", "chemical_potentials_against_the_elements_eV": {"C": 0.0, "Zr": -0.87, "Te": -1.09}, "cells": [{"contact_face": "(110)", "contact_strains_percent": [2.0, -6.2], "area_angstrom2": 57.1, "formula": "C163Te16Zr26", "electron_barrier_eV": 3.9, "hole_barrier_eV": 1.39, "interface_energy_J_per_m2": 2.79, "rough_electron_barriers_at_the_semiconductors_upper_and_lower_faces_from_the_field_in_its_middle_eV": [3.97, 3.84], "k_mesh": [4, 4, 1], "largest_force_eV_per_angstrom": 0.284, "relaxation_settled": true, "thickest_mixed_layer_angstrom": 1.0, "contact_atoms": 42, "contact_atoms_over_3.6_angstrom_from_the_semiconductors": 25, "structure_from_the_learned_potential": {"lattice_angstrom": [[-7.553, 0.0, 0.0], [-2.518, -7.553, 0.0], [1.953, 0.854, 34.306]], "species": ["Zr", "Te", "Te", "Zr", "Te", "Te", "Zr", "Zr", "Zr", "Zr", "Zr", "Zr", "C", "C", "C", "C", "C", "C", "C", "C", "C", "C", "C", "C", "C", "C", "C", "C", "C", "C", "C", "C", "C", "C", "C", "C", "C", "C", "C", "C", "C", "C", "C", "C", "C", "C", "C", "C", "C", "C", "C", "C", "C", "C", "C", "C", "C", "C", "C", "C", "C", "C", "C", "C", "C", "C", "C", "C", "C", "C", "C", "C", "C", "C", "C", "C", "C", "C", "C", "C", "C", "C", "C", "C", "C", "C", "C", "C", "C", "C", "C", "C", "C", "C", "C", "C", "C", "C", "C", "C", "C", "C", "C", "C", "C", "C", "C", "C", "C", "C", "C", "C", "C", "C", "C", "C", "C", "C", "C", "C", "C", "C", "C", "C", "C", "C", "C", "C", "C", "C", "C", "C", "C", "C", "C", "C", "C", "C", "C", "C", "C", "C", "C", "C", "C", "C", "C", "C", "C", "C", "C", "C", "C", "C", "C", "C", "C", "C", "C", "C", "C", "C", "C", "C", "C", "C", "C", "C", "C", "C", "C", "C", "C", "C", "Zr", "Zr", "Zr", "Zr", "Zr", "Zr", "C", "Te", "Te", "Zr", "Te", "Zr", "Te", "Te", "Te", "Zr", "Zr", "Te", "Te", "Zr", "Zr", "Zr", "Zr", "Zr", "Zr", "Te", "Te", "Zr", "Zr", "Te", "Te"], "cartesian_positions_angstrom": [[-2.85, -1.607, -11.419], [-7.182, -6.957, -11.315], [-3.378, -6.974, -11.269], [-6.633, -1.603, -11.364], [-4.884, -3.762, -10.859], [-8.682, -3.703, -10.514], [-5.168, -6.306, -9.06], [-8.938, -6.311, -8.984], [-4.608, -1.108, -8.814], [-1.002, -1.184, -8.734], [-3.294, -3.781, -8.436], [-6.638, -3.734, -8.438], [-2.529, -0.043, -7.231], [-5.025, -5.012, -7.222], [-5.051, -2.556, -7.196], [-8.064, -7.527, -7.056], [-9.658, -7.542, -7.044], [-2.031, -2.506, -7.03], [-8.019, -5.057, -7.03], [-2.048, -5.055, -7.011], [-7.958, -2.508, -6.998], [-5.04, -6.291, -6.371], [-5.035, -3.789, -6.323], [-5.09, -1.298, -6.308], [-2.455, -1.232, -6.291], [-7.661, -6.304, -6.212], [-2.416, -3.767, -6.208], [-7.557, -1.253, -6.206], [-2.431, -6.293, -6.201], [-7.629, -3.786, -6.208], [-6.319, -6.289, -5.416], [-3.757, -6.285, -5.403], [-3.781, -1.255, -5.408], [-3.755, -3.778, -5.363], [-6.31, -3.795, -5.351], [-6.293, -1.328, -5.32], [-1.254, -1.184, -5.299], [-1.247, -3.772, -5.224], [-8.818, -6.306, -5.219], [-3.774, 0.004, -4.501], [-6.302, -5.048, -4.48], [-3.78, -2.512, -4.488], [-3.774, -5.038, -4.485], [-3.774, -7.519, -4.453], [-6.297, -2.546, -4.447], [-6.296, -0.032, -4.42], [-1.253, -2.484, -4.408], [-8.812, -5.043, -4.382], [-2.518, -5.036, -3.561], [-2.518, -2.518, -3.561], [-7.553, -5.036, -3.561], [-7.553, -2.518, -3.561], [-7.553, 0.0, -3.561], [-5.036, -5.036, -3.561], [-5.036, -2.518, -3.561], [-5.036, 0.0, -3.561], [-2.518, 0.0, -3.561], [-2.518, -3.777, -2.67], [-2.518, -1.259, -2.67], [-7.553, -3.777, -2.67], [-7.553, -1.259, -2.67], [-2.518, -6.294, -2.67], [-5.036, -3.777, -2.67], [-5.036, -1.259, -2.67], [-7.553, -6.294, -2.67], [-5.036, -6.294, -2.67], [-8.812, -6.294, -1.78], [-1.259, -3.777, -1.78], [-6.294, -6.294, -1.78], [-6.294, -3.777, -1.78], [-6.294, -1.259, -1.78], [-3.777, -6.294, -1.78], [-3.777, -3.777, -1.78], [-3.777, -1.259, -1.78], [-1.259, -1.259, -1.78], [-8.812, -5.036, -0.89], [-1.259, -2.518, -0.89], [-6.294, -5.036, -0.89], [-6.294, -2.518, -0.89], [-6.294, 0.0, -0.89], [-3.777, -5.036, -0.89], [-3.777, -2.518, -0.89], [-3.777, 0.0, -0.89], [-1.259, 0.0, -0.89], [-7.553, -7.553, 0.0], [-7.553, -5.036, 0.0], [-5.036, -7.553, 0.0], [-5.036, -5.036, 0.0], [-5.036, -2.518, 0.0], [-2.518, -7.553, 0.0], [-2.518, -5.036, 0.0], [-2.518, -2.518, 0.0], [-7.553, -2.518, 0.0], [-7.553, -6.294, 0.89], [-7.553, -3.777, 0.89], [-5.036, -6.294, 0.89], [-5.036, -3.777, 0.89], [-5.036, -1.259, 0.89], [-2.518, -6.294, 0.89], [-2.518, -3.777, 0.89], [-2.518, -1.259, 0.89], [-7.553, -1.259, 0.89], [-3.777, -1.259, 1.78], [-6.294, -6.294, 1.78], [-1.259, -1.259, 1.78], [-3.777, -6.294, 1.78], [-3.777, -3.777, 1.78], [-6.294, -1.259, 1.78], [-8.812, -6.294, 1.78], [-8.812, -3.777, 1.78], [-6.294, -3.777, 1.78], [-6.294, -7.553, 2.67], [-6.294, -5.036, 2.67], [-3.777, -7.553, 2.67], [-3.777, -5.036, 2.67], [-3.777, -2.518, 2.67], [-8.812, -7.553, 2.67], [-8.812, -5.036, 2.67], [-1.259, -2.518, 2.67], [-6.294, -2.518, 2.67], [-2.518, -2.518, 3.561], [-2.518, 0.0, 3.561], [-7.553, -2.518, 3.561], [-2.518, -7.553, 3.561], [-2.518, -5.036, 3.561], [-5.036, -2.518, 3.561], [-7.553, -7.553, 3.561], [-7.553, -5.036, 3.561], [-5.036, -5.036, 3.561], [-7.551, -3.782, 4.432], [-2.523, -3.775, 4.435], [-2.523, -6.299, 4.427], [-7.557, -1.255, 4.43], [-7.554, -6.308, 4.448], [-2.527, -1.242, 4.451], [-5.042, -6.289, 4.454], [-5.032, -1.268, 4.46], [-5.035, -3.773, 4.466], [-8.812, -3.772, 5.274], [-8.814, -6.324, 5.312], [-1.26, -1.23, 5.311], [-6.297, -1.294, 5.339], [-3.777, -6.264, 5.334], [-3.775, -3.76, 5.374], [-6.302, -6.301, 5.38], [-6.306, -3.784, 5.372], [-3.775, -1.261, 5.39], [-1.258, -2.507, 6.115], [-8.819, -5.034, 6.123], [-6.308, -0.079, 6.193], [-3.764, -7.482, 6.203], [-3.757, -5.018, 6.253], [-6.325, -5.033, 6.257], [-6.323, -2.535, 6.295], [-3.751, -2.516, 6.312], [-6.296, -7.557, 6.299], [-7.646, -2.526, 7.091], [-7.545, -0.007, 7.098], [-7.658, -5.033, 7.1], [-2.435, -5.024, 7.105], [-2.419, -2.512, 7.116], [-5.099, -0.037, 7.181], [-4.978, -7.513, 7.185], [-5.05, -5.015, 7.206], [-5.032, -2.526, 7.27], [-9.649, -6.295, 7.873], [-7.962, -1.278, 7.896], [-8.031, -6.302, 7.897], [-8.038, -3.748, 7.925], [-2.02, -1.286, 7.928], [-2.067, -3.757, 7.939], [-5.046, -6.245, 8.058], [-5.055, -3.801, 8.119], [-5.035, -1.235, 8.118], [-6.76, -4.993, 9.329], [-3.462, -5.212, 9.376], [-6.472, -0.008, 9.636], [-3.03, -0.126, 9.673], [-1.047, -2.299, 9.895], [-4.956, -2.523, 9.98], [-3.505, -7.495, 10.263], [-8.901, -5.014, 11.415], [-5.221, -4.934, 11.844], [-3.494, -7.168, 12.34], [-2.932, -1.833, 12.299], [-7.178, -7.1, 12.428], [-6.599, -1.729, 12.357], [-7.153, -5.986, 15.102], [-3.372, -6.014, 15.095], [-6.56, -0.646, 15.075], [-2.846, -0.662, 15.066], [-1.008, -2.692, 15.885], [-4.779, -2.721, 15.876], [-9.005, -5.317, 17.219], [-5.206, -5.324, 17.226], [-0.913, -0.175, 17.673], [-4.694, -0.186, 17.66], [-6.68, -2.59, 18.111], [-2.913, -2.59, 18.12], [-7.126, -5.208, 19.447], [-3.342, -5.197, 19.471], [-9.096, -7.261, 20.304], [-5.313, -7.262, 20.27], [-0.968, -1.909, 20.237], [-4.756, -1.895, 20.25]]}, "structure_relaxed_in_r2scan": {"lattice_angstrom": [[-7.553, 0.0, 0.0], [-2.518, -7.553, 0.0], [1.932, 0.848, 34.281]], "species": ["Zr", "Te", "Te", "Zr", "Te", "Te", "Zr", "Zr", "Zr", "Zr", "Zr", "Zr", "C", "C", "C", "C", "C", "C", "C", "C", "C", "C", "C", "C", "C", "C", "C", "C", "C", "C", "C", "C", "C", "C", "C", "C", "C", "C", "C", "C", "C", "C", "C", "C", "C", "C", "C", "C", "C", "C", "C", "C", "C", "C", "C", "C", "C", "C", "C", "C", "C", "C", "C", "C", "C", "C", "C", "C", "C", "C", "C", "C", "C", "C", "C", "C", "C", "C", "C", "C", "C", "C", "C", "C", "C", "C", "C", "C", "C", "C", "C", "C", "C", "C", "C", "C", "C", "C", "C", "C", "C", "C", "C", "C", "C", "C", "C", "C", "C", "C", "C", "C", "C", "C", "C", "C", "C", "C", "C", "C", "C", "C", "C", "C", "C", "C", "C", "C", "C", "C", "C", "C", "C", "C", "C", "C", "C", "C", "C", "C", "C", "C", "C", "C", "C", "C", "C", "C", "C", "C", "C", "C", "C", "C", "C", "C", "C", "C", "C", "C", "C", "C", "C", "C", "C", "C", "C", "C", "C", "C", "C", "C", "C", "C", "Zr", "Zr", "Zr", "Zr", "Zr", "Zr", "C", "Te", "Te", "Zr", "Te", "Zr", "Te", "Te", "Te", "Zr", "Zr", "Te", "Te", "Zr", "Zr", "Zr", "Zr", "Zr", "Zr", "Te", "Te", "Zr", "Zr", "Te", "Te"], "cartesian_positions_angstrom": [[-2.822, -1.605, -11.397], [-7.184, -6.967, -11.292], [-3.396, -6.96, -11.269], [-6.638, -1.575, -11.358], [-4.868, -3.731, -10.805], [-8.663, -3.736, -10.532], [-5.151, -6.329, -9.048], [-8.967, -6.321, -8.963], [-4.616, -1.119, -8.787], [-1.015, -1.191, -8.748], [-3.284, -3.785, -8.406], [-6.631, -3.737, -8.401], [-2.53, -0.046, -7.248], [-5.024, -4.997, -7.228], [-5.023, -2.551, -7.183], [-8.049, -7.526, -7.054], [-9.668, -7.547, -7.056], [-2.042, -2.494, -7.025], [-8.003, -5.046, -7.03], [-2.045, -5.047, -7.01], [-7.965, -2.503, -6.991], [-5.044, -6.3, -6.382], [-5.024, -3.785, -6.295], [-5.09, -1.281, -6.291], [-2.468, -1.228, -6.28], [-7.657, -6.301, -6.219], [-2.402, -3.768, -6.19], [-7.556, -1.251, -6.208], [-2.436, -6.3, -6.215], [-7.641, -3.776, -6.182], [-6.315, -6.301, -5.424], [-3.763, -6.286, -5.419], [-3.776, -1.255, -5.406], [-3.75, -3.771, -5.371], [-6.302, -3.79, -5.364], [-6.307, -1.321, -5.326], [-1.254, -1.178, -5.315], [-1.251, -3.766, -5.223], [-8.82, -6.3, -5.239], [-3.779, -0.0, -4.494], [-6.3, -5.047, -4.485], [-3.775, -2.51, -4.481], [-3.772, -5.036, -4.489], [-3.776, -7.517, -4.453], [-6.296, -2.541, -4.448], [-6.293, -0.021, -4.426], [-1.256, -2.483, -4.419], [-8.813, -5.034, -4.392], [-2.518, -5.036, -3.561], [-2.518, -2.518, -3.561], [-7.553, -5.036, -3.561], [-7.553, -2.518, -3.561], [-7.553, 0.0, -3.561], [-5.036, -5.036, -3.561], [-5.036, -2.518, -3.561], [-5.036, 0.0, -3.561], [-2.518, 0.0, -3.561], [-2.518, -3.777, -2.67], [-2.518, -1.259, -2.67], [-7.553, -3.777, -2.67], [-7.553, -1.259, -2.67], [-2.518, -6.294, -2.67], [-5.036, -3.777, -2.67], [-5.036, -1.259, -2.67], [-7.553, -6.294, -2.67], [-5.036, -6.294, -2.67], [-8.812, -6.294, -1.78], [-1.259, -3.777, -1.78], [-6.294, -6.294, -1.78], [-6.294, -3.777, -1.78], [-6.294, -1.259, -1.78], [-3.777, -6.294, -1.78], [-3.777, -3.777, -1.78], [-3.777, -1.259, -1.78], [-1.259, -1.259, -1.78], [-8.812, -5.036, -0.89], [-1.259, -2.518, -0.89], [-6.294, -5.036, -0.89], [-6.294, -2.518, -0.89], [-6.294, 0.0, -0.89], [-3.777, -5.036, -0.89], [-3.777, -2.518, -0.89], [-3.777, 0.0, -0.89], [-1.259, 0.0, -0.89], [-7.553, -7.553, 0.0], [-7.553, -5.036, 0.0], [-5.036, -7.553, 0.0], [-5.036, -5.036, 0.0], [-5.036, -2.518, 0.0], [-2.518, -7.553, 0.0], [-2.518, -5.036, 0.0], [-2.518, -2.518, 0.0], [-7.553, -2.518, 0.0], [-7.553, -6.294, 0.89], [-7.553, -3.777, 0.89], [-5.036, -6.294, 0.89], [-5.036, -3.777, 0.89], [-5.036, -1.259, 0.89], [-2.518, -6.294, 0.89], [-2.518, -3.777, 0.89], [-2.518, -1.259, 0.89], [-7.553, -1.259, 0.89], [-3.777, -1.259, 1.78], [-6.294, -6.294, 1.78], [-1.259, -1.259, 1.78], [-3.777, -6.294, 1.78], [-3.777, -3.777, 1.78], [-6.294, -1.259, 1.78], [-8.812, -6.294, 1.78], [-8.812, -3.777, 1.78], [-6.294, -3.777, 1.78], [-6.294, -7.553, 2.67], [-6.294, -5.036, 2.67], [-3.777, -7.553, 2.67], [-3.777, -5.036, 2.67], [-3.777, -2.518, 2.67], [-8.812, -7.553, 2.67], [-8.812, -5.036, 2.67], [-1.259, -2.518, 2.67], [-6.294, -2.518, 2.67], [-2.518, -2.518, 3.561], [-2.518, 0.0, 3.561], [-7.553, -2.518, 3.561], [-2.518, -7.553, 3.561], [-2.518, -5.036, 3.561], [-5.036, -2.518, 3.561], [-7.553, -7.553, 3.561], [-7.553, -5.036, 3.561], [-5.036, -5.036, 3.561], [-7.546, -3.774, 4.435], [-2.527, -3.772, 4.441], [-2.52, -6.296, 4.434], [-7.549, -1.26, 4.44], [-7.55, -6.307, 4.447], [-2.524, -1.248, 4.458], [-5.036, -6.286, 4.465], [-5.026, -1.273, 4.47], [-5.032, -3.773, 4.474], [-8.811, -3.77, 5.273], [-8.814, -6.322, 5.302], [-1.256, -1.229, 5.311], [-6.293, -1.305, 5.345], [-3.768, -6.265, 5.342], [-3.772, -3.76, 5.384], [-6.301, -6.298, 5.373], [-6.298, -3.782, 5.37], [-3.773, -1.258, 5.398], [-1.26, -2.509, 6.121], [-8.818, -5.036, 6.11], [-6.299, -0.078, 6.193], [-3.761, -7.485, 6.218], [-3.756, -5.017, 6.262], [-6.32, -5.033, 6.261], [-6.306, -2.542, 6.304], [-3.754, -2.513, 6.326], [-6.285, -7.553, 6.3], [-7.638, -2.514, 7.087], [-7.542, -0.008, 7.098], [-7.663, -5.034, 7.08], [-2.42, -5.028, 7.088], [-2.415, -2.509, 7.117], [-5.084, -0.03, 7.164], [-4.974, -7.524, 7.185], [-5.05, -5.02, 7.182], [-5.027, -2.518, 7.282], [-9.648, -6.302, 7.874], [-7.945, -1.276, 7.916], [-8.014, -6.305, 7.906], [-8.03, -3.751, 7.917], [-2.026, -1.283, 7.937], [-2.068, -3.76, 7.95], [-5.059, -6.24, 8.063], [-5.058, -3.824, 8.136], [-5.017, -1.23, 8.139], [-6.789, -4.979, 9.313], [-3.456, -5.176, 9.346], [-6.487, -0.029, 9.622], [-3.068, -0.138, 9.623], [-1.075, -2.304, 9.878], [-4.958, -2.498, 9.968], [-3.528, -7.543, 10.278], [-8.948, -4.992, 11.466], [-5.242, -4.942, 11.795], [-3.508, -7.204, 12.306], [-2.949, -1.828, 12.276], [-7.249, -7.133, 12.365], [-6.619, -1.781, 12.346], [-7.181, -6.036, 15.079], [-3.387, -6.058, 15.107], [-6.594, -0.713, 15.047], [-2.863, -0.706, 15.058], [-1.022, -2.74, 15.873], [-4.798, -2.765, 15.861], [-9.026, -5.36, 17.237], [-5.244, -5.352, 17.232], [-0.943, -0.206, 17.681], [-4.714, -0.209, 17.671], [-6.698, -2.613, 18.089], [-2.928, -2.615, 18.093], [-7.151, -5.224, 19.454], [-3.376, -5.219, 19.469], [-9.118, -7.285, 20.283], [-5.34, -7.285, 20.277], [-0.991, -1.936, 20.225], [-4.778, -1.92, 20.235]]}}], "notes_on_the_results": {"notes": ["the search could add or remove atoms at the chemical potentials given, as if from a reservoir, and the interface energy includes what that gained; had the two crystals been their only source, with pure elements left over, the same cells would give 3.53 J/m², or less if those elements reacted in turn"]}, "run_times": ["structure search with the learned potential PET-MAD (205 atoms): 1,203 s on 16 vCPUs (AMD EPYC).", "r²SCAN relaxation in our DFT code (205 atoms): 371 s on 16 vCPUs (AMD EPYC).", "r²SCAN single point in our DFT code (205 atoms): 355 s on 16 vCPUs (AMD EPYC)."]}